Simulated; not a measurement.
{"formula": "Ni3Ir2Zn", "space_group": "P-1", "property": "band gap", "method": {"name": "HSE06, without phonons or spin–orbit coupling", "program": "dft", "known_error": "In our tests HSE06 closed several narrow gaps, of up to 0.3 eV, and an optical one of 0.75 eV. A zero can also be false where the real crystal has a lower symmetry."}, "notes": ["The remaining notes are on the crystal's structure and ground state.", "r²SCAN can give a metal moments that are too large, or that the real one lacks, and can choose the wrong order."], "values": {"band_gap_eV": 0.0}, "structure": {"cell": {"a": 4.502, "b": 5.173, "c": 6.851, "alpha": 100.13, "beta": 95.74, "gamma": 107.47}, "sites": [["Ni", "2i", 0.2436, 0.3713, 0.2475], ["Ni", "2i", 0.2495, 0.0413, 0.9176], ["Ni", "2i", 0.2524, 0.7129, 0.5845], ["Ir", "2i", 0.2461, 0.2194, 0.5795], ["Ir", "2i", 0.2508, 0.5441, 0.9158], ["Zn", "2i", 0.2624, 0.887, 0.2484]], "relaxed_in": "r²SCAN", "starting_structure": "a calculated one from the Alexandria database"}, "ground_state": {"method": "r²SCAN", "program": "dft", "energy_above_hull_meV_per_atom": 58, "band_gap_eV": 0.0, "band_gap_with_spin_orbit_eV": 0.0, "magnetic_order": "ferromagnetic"}, "notes_on_the_results": {"notes": ["Neither spin has a gap at the Fermi level in HSE06."]}, "run_times": {"this_property": ["HSE06 single point with band energies (12 atoms, 112 k-points, bands at 15 k-points, spin-polarised): 4.7 min on 16 vCPUs (Intel Xeon).", "HSE06 single point (12 atoms, 112 k-points, spin-polarised): 6.4 min on 16 vCPUs (Intel Xeon).", "Together these used 2.9 vCPU-hours."]}}